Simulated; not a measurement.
{"formula": "Sr2Bi2O5", "space_group": "Pnma", "property": "cell", "units": {"volume": "Å³ per atom", "a": "Å", "b": "Å", "c": "Å"}, "notes": ["A calculated cell leaves out zero-point and thermal expansion, unless its method names them.", "The starting structure is a calculated one from the Materials Project, with 36 atoms in the primitive cell.", "It has also been described in Cmcm. This is the ordered structure in its subgroup Pnma.", "A method without structure_from relaxed the crystal itself. Its time sums all of its runs on this crystal, with any search of magnetic orders. A method with structure_from starts from that ground state, whose runs its time leaves out, and so does one with relaxed_again_from, which then relaxes the crystal by its own method. Runs on elements and free atoms, which many crystals share, are mostly left out too. Machines differ, so like runs' times can differ severalfold. K-points are counted before symmetry."], "calculated": {"the local density approximation": [{"method": "LDA", "program": "our DFT code", "values": {"volume": 17.73, "a": 13.955, "b": 6.083, "c": 7.52}, "vCPU_hours": 0.41, "longest_run": "Our DFT code, LDA single point (36 atoms, 18 k-points, spin-polarised): 45 s on 4 vCPUs (Intel Xeon)"}], "GGAs": [{"method": "AM05", "program": "VASP 6.6.1", "values": {"volume": 18.98, "a": 14.448, "b": 6.168, "c": 7.668}}, {"method": "BLYP", "program": "our DFT code", "values": {"volume": 20.99, "a": 15.362, "b": 6.274, "c": 7.838}, "vCPU_hours": 0.39, "longest_run": "Our DFT code, BLYP single point (36 atoms, 18 k-points, spin-polarised): 48 s on 4 vCPUs (Intel Xeon)"}, {"method": "PBE", "program": "VASP 6.6.1", "values": {"volume": 19.74, "a": 14.707, "b": 6.234, "c": 7.752}}, {"method": "PBE", "program": "our DFT code", "values": {"volume": 19.72, "a": 14.708, "b": 6.229, "c": 7.747}, "vCPU_hours": 0.39, "longest_run": "Our DFT code, PBE single point (36 atoms, 18 k-points, spin-polarised): 50 s on 4 vCPUs (AMD EPYC)"}, {"method": "PBEsol", "program": "our DFT code", "values": {"volume": 18.54, "a": 14.244, "b": 6.147, "c": 7.624}, "vCPU_hours": 0.36, "longest_run": "Our DFT code, PBEsol single point (36 atoms, 18 k-points, spin-polarised): 56 s on 4 vCPUs (AMD EPYC)"}, {"method": "PBEsol", "program": "VASP 6.6.1", "values": {"volume": 18.58, "a": 14.269, "b": 6.148, "c": 7.624}}, {"method": "revPBE", "program": "our DFT code", "values": {"volume": 20.85, "a": 15.292, "b": 6.262, "c": 7.838}, "vCPU_hours": 0.47, "longest_run": "Our DFT code, revPBE single point (36 atoms, 18 k-points, spin-polarised): 55 s on 4 vCPUs (AMD EPYC)"}, {"method": "RPBE", "program": "our DFT code", "caution": "Some of these results are doubtful; see the notes after them.", "values": {"volume": 25.66, "a": 18.92, "b": 6.2, "c": 7.876}, "vCPU_hours": 0.52, "longest_run": "Our DFT code, RPBE single point (36 atoms, 18 k-points, spin-polarised): 57 s on 4 vCPUs (AMD EPYC)", "notes_on_the_results": {"notes": ["Its relaxation moved far from the starting structure, so its bonding may differ from the real crystal's."]}}], "GGAs with dispersion forces": [{"method": "BEEF-vdW", "program": "VASP 6.6.1", "values": {"volume": 20.06, "a": 14.777, "b": 6.275, "c": 7.787}}, {"method": "optB86b-vdW", "program": "VASP 6.6.1", "values": {"volume": 18.82, "a": 14.289, "b": 6.199, "c": 7.648}}, {"method": "optB88-vdW", "program": "VASP 6.6.1", "values": {"volume": 19.06, "a": 14.395, "b": 6.216, "c": 7.668}}, {"method": "PBE+D3", "program": "our DFT code", "values": {"volume": 18.85, "a": 14.325, "b": 6.195, "c": 7.647}, "vCPU_hours": 0.29, "longest_run": "Our DFT code, PBE+D3 single point (36 atoms, 18 k-points, spin-polarised): 48 s on 4 vCPUs (AMD EPYC)"}, {"method": "rev-vdW-DF2", "program": "VASP 6.6.1", "values": {"volume": 18.95, "a": 14.354, "b": 6.204, "c": 7.662}}, {"method": "revPBE+D3", "program": "our DFT code", "values": {"volume": 18.85, "a": 14.298, "b": 6.211, "c": 7.642}, "vCPU_hours": 0.42, "longest_run": "Our DFT code, revPBE+D3 single point (36 atoms, 18 k-points, spin-polarised): 48 s on 4 vCPUs (Intel Xeon)"}, {"method": "rVV10", "program": "VASP 6.6.1", "values": {"volume": 19.33, "a": 14.464, "b": 6.248, "c": 7.699}}, {"method": "vdW-DF-cx", "program": "VASP 6.6.1", "values": {"volume": 18.6, "a": 14.205, "b": 6.179, "c": 7.63}}, {"method": "vdW-DF2", "program": "VASP 6.6.1", "values": {"volume": 20.57, "a": 14.914, "b": 6.34, "c": 7.831}}, {"method": "vdW-DF3-opt2", "program": "VASP 6.6.1", "values": {"volume": 18.81, "a": 14.303, "b": 6.192, "c": 7.644}}], "meta-GGAs": [{"method": "LAK", "program": "VASP 6.6.1", "values": {"volume": 19.61, "a": 14.622, "b": 6.247, "c": 7.729}}, {"method": "MS2", "program": "VASP 6.6.1", "values": {"volume": 18.76, "a": 14.277, "b": 6.171, "c": 7.666}}, {"method": "r²SCAN", "program": "our DFT code", "values": {"volume": 18.96, "a": 14.389, "b": 6.184, "c": 7.671}, "vCPU_hours": 0.4, "longest_run": "Our DFT code, r²SCAN single point (36 atoms, 12 k-points): 20 s on 4 vCPUs (AMD EPYC)"}, {"method": "r²SCAN", "program": "VASP 6.6.1", "values": {"volume": 18.97, "a": 14.402, "b": 6.183, "c": 7.67}}, {"method": "r²SCAN", "program": "ABINIT 10.8.3", "values": {"volume": 18.94, "a": 14.399, "b": 6.181, "c": 7.663}}, {"method": "r²SCAN+D3", "program": "our DFT code", "values": {"volume": 18.59, "a": 14.232, "b": 6.167, "c": 7.627}, "vCPU_hours": 0.79, "longest_run": "Our DFT code, r²SCAN+D3 single point with band energies (36 atoms, 18 k-points, bands at 18 k-points): 55 s on 16 vCPUs (AMD EPYC)"}, {"method": "r²SCAN+D4", "program": "our DFT code", "values": {"volume": 18.7, "a": 14.287, "b": 6.171, "c": 7.638}, "vCPU_hours": 0.88, "longest_run": "Our DFT code, r²SCAN+D4 single point with band energies (36 atoms, 18 k-points, bands at 18 k-points): 70 s on 16 vCPUs (Intel Xeon)"}, {"method": "r²SCAN+rVV10", "program": "our DFT code", "values": {"volume": 18.53, "a": 14.194, "b": 6.168, "c": 7.621}, "vCPU_hours": 0.54, "longest_run": "Our DFT code, r²SCAN+rVV10 single point with band energies (36 atoms, 18 k-points, bands at 18 k-points): 42 s on 16 vCPUs (AMD EPYC)"}, {"method": "SCAN", "program": "VASP 6.6.1", "values": {"volume": 18.68, "a": 14.283, "b": 6.17, "c": 7.63}}], "hybrid functionals": [{"method": "B3LYP", "program": "our DFT code", "values": {"volume": 20.26, "a": 15.156, "b": 6.206, "c": 7.757}, "vCPU_hours": 1.6, "longest_run": "Our DFT code, B3LYP relaxation (36 atoms, 8 k-points, 7 steps): 2.9 min on 16 vCPUs (Intel Xeon)"}, {"method": "HSE06", "program": "our DFT code", "values": {"volume": 19.18, "a": 14.582, "b": 6.167, "c": 7.677}, "vCPU_hours": 2.6, "longest_run": "Our DFT code, HSE06 relaxation (36 atoms, 8 k-points, 6 steps): 2.4 min on 16 vCPUs (Intel Xeon)"}, {"method": "HSE06", "program": "VASP 6.6.1", "values": {"volume": 19.16, "a": 14.607, "b": 6.158, "c": 7.67}}, {"method": "HSE06+D3", "program": "our DFT code", "values": {"volume": 18.07, "a": 14.076, "b": 6.123, "c": 7.548}, "vCPU_hours": 1.3, "longest_run": "Our DFT code, HSE06+D3 relaxation (36 atoms, 8 k-points, 6 steps): 1.8 min on 16 vCPUs (AMD EPYC)"}, {"method": "HSEsol", "program": "our DFT code", "values": {"volume": 18.33, "a": 14.23, "b": 6.112, "c": 7.589}, "vCPU_hours": 4.4, "longest_run": "Our DFT code, HSEsol relaxation (36 atoms, 8 k-points, 7 steps): 10 min on 16 vCPUs (AMD EPYC)"}, {"method": "PBE0", "program": "our DFT code", "values": {"volume": 19.13, "a": 14.553, "b": 6.167, "c": 7.673}, "vCPU_hours": 1.5, "longest_run": "Our DFT code, PBE0 relaxation (36 atoms, 8 k-points, 6 steps): 1.9 min on 16 vCPUs (AMD EPYC)"}, {"method": "r²SCAN0", "program": "our DFT code", "values": {"volume": 18.72, "a": 14.364, "b": 6.149, "c": 7.632}, "vCPU_hours": 1.9, "longest_run": "Our DFT code, r²SCAN0 relaxation (36 atoms, 8 k-points, 6 steps): 4.0 min on 16 vCPUs (AMD EPYC)"}, {"method": "r²SCANh", "program": "our DFT code", "values": {"volume": 18.87, "a": 14.388, "b": 6.171, "c": 7.651}, "vCPU_hours": 1.6, "longest_run": "Our DFT code, r²SCANh relaxation (36 atoms, 8 k-points, 5 steps): 1.9 min on 16 vCPUs (Intel Xeon)"}]}, "without_a_value": [{"methods": ["revTPSS in VASP"], "why": "It gave no result. It was stopped before it finished."}, {"methods": ["r²SCAN-L in VASP"], "why": "Our set-up doesn't run it."}, {"methods": ["OFR2 in VASP"], "why": "Our set-up doesn't run it."}]}